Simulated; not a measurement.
{"formula": "Bi2Ga4O9", "space_group": "Pbam", "property": "refractive index and optical absorption", "method": {"name": "r²SCAN by independent particles, moved to HSE06's gap, without excitons, local fields, phonons or spin–orbit coupling", "program": "dft", "known_error": "In our tests on 54 crystals with direct gaps over 1.2 eV, it missed the refractive index measured below the gap by 3% on average, while Abbe numbers were about a quarter too high, and absorption near the edge was often only half the measured."}, "notes": ["If p, d or f levels of Bi form a band edge, spin–orbit coupling mixes them, which can brighten a weak or forbidden transition, though not one that parity forbids, and can shrink the spread between polarisations.", "The onsets share the error of HSE06's gap. In our tests on 56 compounds of Tl, Pb or Bi, HSE06 without spin–orbit coupling missed the measured gap by 0.5 eV on average, and was usually too wide.", "Coordinates of k are in the reciprocal axes of the conventional cell.", "The remaining notes are on the crystal's structure and ground state.", "With spin–orbit coupling a gap in r²SCAN is usually too narrow, so it needn't be nearer the real one than the gap without."], "caution": "Some of these results are doubtful; see the notes after them.", "values": {"refractive_index_at_long_wavelengths": 2.02, "electronic_permittivity": 4.09, "refractive_index_at_589_nm": 2.07, "refractive_index_at_589_nm_by_polarisation": {"along a": 2.08, "along b": 2.09, "along c": 2.05}, "birefringence_at_long_wavelengths": 0.03, "birefringence_at_589_nm": 0.031, "abbe_number": 28, "onset_of_direct_absorption_at_1_per_μm_eV": 4.51, "onset_above_band_gap_eV": 0.26, "onset_of_direct_absorption_at_10_per_μm_eV": 5.06, "direct_absorption_at_589_nm_per_μm": 0, "efficiency_of_an_ideal_solar_cell_0.5_μm_thick_by_direct_absorption_percent": 0.0}, "structure": {"cell": {"a": 7.965, "b": 8.309, "c": 5.906}, "sites": [["Bi", "4g", 0.1748, 0.3297, 0], ["Ga", "4e", 0, 0, 0.2582], ["Ga", "4h", 0.1493, 0.6632, 0.5], ["O", "2d", 0, 0.5, 0.5], ["O", "4g", 0.1473, 0.0685, 0], ["O", "4h", 0.1321, 0.0927, 0.5], ["O", "8i", 0.1301, 0.7929, 0.2433]], "relaxed_in": "r²SCAN", "starting_structure": "a measured one from the Crystallography Open Database"}, "measured": ["The measured refractive index is 2.113, for light polarised along a, for 580 nm light, by the prism method, on a single crystal (Ottinger et al., Acta Crystallographica Section A, 2010). In this crystal's measurements the axes have been renamed where needed, so that a, b and c should be those of about 7.93, 8.30 and 5.90 Å. The papers and the calculated cell may name them otherwise.", "The measured refractive index is 2.172, for light polarised along b, for 580 nm light, by the prism method, on a single crystal (Ottinger et al., Acta Crystallographica Section A, 2010). In this crystal's measurements the axes have been renamed where needed, so that a, b and c should be those of about 7.93, 8.30 and 5.90 Å. The papers and the calculated cell may name them otherwise.", "The measured refractive index is 2.089, for light polarised along c, for 580 nm light, by the prism method, on a single crystal (Ottinger et al., Acta Crystallographica Section A, 2010). In this crystal's measurements the axes have been renamed where needed, so that a, b and c should be those of about 7.93, 8.30 and 5.90 Å. The papers and the calculated cell may name them otherwise.", "An index that is measured with visible or near-infrared light lies above its long-wavelength limit, and the more so the nearer the light is to the gap."], "ground_state": {"method": "r²SCAN", "program": "dft", "energy_above_hull_meV_per_atom": 0, "magnetic_order": "none"}, "notes_on_the_results": {"notes": ["Every transition is moved up by 0.83 eV, which makes the least direct gap 4.28 eV, as in HSE06. The band gap in HSE06 is 4.25 eV, and without phonons nothing is absorbed between the two.", "The transition across r²SCAN's least direct gap, at the zone-boundary point k = (0, 0, 0.5), is forbidden or nearly so: its Kane energy 2|p|²/m is under 0.01 eV. The first transition at that point whose mean Kane energy is 1 eV or more lies 0.26 eV higher.", "Some polarisation reaches 1 per μm at 4.41 eV, and at 4.67 eV all of them do, a spread of 0.25 eV. By axis, it is first reached at 4.41 eV along a, 4.67 eV along b and 4.52 eV along c.", "Up to 11 eV, the mean ε₂, smoothed, has a peak of 5.7 at 6.5 eV.", "Spin–orbit coupling, which is left out, narrows the least direct gap by 0.15 eV, and may move the onsets by as much.", "The remaining notes are on the crystal's structure and ground state.", "The ground state's band edges weren't searched for again with spin–orbit coupling, so its gap with that may be too wide.", "Without spin–orbit coupling, a wide gap in r²SCAN of an oxide of Bi is typically within about 10% of the measured edge of absorption."]}, "run_times": {"this_property": ["HSE06 single point with band energies (30 atoms, 16 k-points, bands at 2 k-points): 72 s on 16 vCPUs (AMD EPYC).", "r²SCAN single point with independent-particle optics, 2 runs (30 atoms, 48 k-points): 44 s (1 k-point for the optics, 46 empty bands) and 17 min (86 empty bands) on 4 vCPUs (Intel Xeon).", "Together these used 91 vCPU-minutes."]}}